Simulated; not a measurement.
{"formula": "Cu7Ag", "space_group": "Fm-3m", "property": "surface energy and work function", "of": {"face": "(1 1 1)", "terminations": ["4 Cu, with Cu3Ag at 2.11 Å beneath it as cut", "Cu3Ag, with 4 Cu at 2.11 Å beneath it as cut"]}, "method": {"name": "r²SCAN on a slab", "program": "dft", "known_error": "In our r²SCAN tests, work functions were 0.2 eV too low on average and up to 0.7 (37 faces of 16 crystals), and five elements' mean surface energies within 21% of measurement; compounds' are untested."}, "notes": ["The surface stress is rough: in our test on one face of a metal, it went from 0.8 to 1.9 N/m with the mesh and the thickness.", "The cut breaks 38.8 Cu–Cu (2.59 Å) and 12.9 Cu–Ag (2.59 Å) bonds per nm², for the two new faces together.", "The slab's two sides differ, so its energy and stress are their means, and any pair of numbers is in the order of the terminations.", "The slab is bare and stoichiometric. A learned potential (PET-OMat) chose its cut and starting positions, from which r²SCAN relaxed it, with its middle held. A reconstruction may have been missed, and no other thickness was tried."], "values": {"mean_surface_energy_J_per_m2": 1.39, "work_function_eV": [4.8, 4.7], "mean_tensile_surface_stress_averaged_over_directions_N_per_m": 1.6, "outer_atoms_move_out_from_slab_middle_A": [{"Cu": {"least": -0.13, "greatest": -0.02}}, {"Cu": -0.14, "Ag": 0.21}]}, "structure": {"cell": {"a": 7.315}, "sites": [["Cu", "4a", 0, 0, 0], ["Cu", "24d", 0, 0.25, 0.25], ["Ag", "4b", 0.5, 0.5, 0.5]], "relaxed_in": "r²SCAN", "starting_structure": "an ordered model of a disordered alloy, made by putting other elements into a structure from the Materials Project or the Crystallography Open Database and relaxing it with the learned potential PET-OMat", "slab": {"atoms": 24, "thickness_A": 12.7, "surface_cell": {"a": 5.17, "b": 5.17, "gamma": 120.0}}}, "ground_state": {"method": "r²SCAN", "program": "dft", "energy_above_hull_meV_per_atom": 71, "magnetic_order": "none"}, "notes_on_the_results": {"notes": ["The remaining notes are on the crystal's structure and ground state.", "Another structure of this formula, one from OQMD in space group Pmmm, lies 20 meV per atom below the crystal."]}, "run_times": {"this_property": ["The learned potential PET-OMat, first guess at the structure, which DFT may not use (8 atoms): 7 s on 4 vCPUs (Intel Xeon).", "The learned potential PET-OMat, screening and relaxations of candidate slabs, 3 runs (at most 112 atoms): from 27 s (1 face) to 89 s (7 faces) on 16 vCPUs, summing to 2.4 min.", "r²SCAN relaxation in a fixed cell, 2 runs (24 atoms, 49 k-points, cell with vacuum): 45 s (4 steps) and 46 s (6 steps) on 4 vCPUs (AMD EPYC).", "r²SCAN relaxation in a fixed cell, 2 runs (32 atoms, 35 k-points, cell with vacuum, 4 steps): 27 to 48 s each on 16 vCPUs (AMD EPYC).", "r²SCAN single point, 5 runs: from 43 s (8 atoms, 1,936 k-points) to 4.5 min (8 atoms, 2,288 k-points) on 4 vCPUs, summing to 8.5 min.", "r²SCAN single point, 2 runs (32 atoms, 88 k-points, cell with vacuum): 61 to 78 s each on 16 vCPUs (AMD EPYC).", "Together these used 2.3 vCPU-hours.", "These runs were for 4 cuts of its faces together."]}}